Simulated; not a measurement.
{"formula": "Fe3Au2", "space_group": "I4/mmm", "property": "optical response and colour of a metal", "method": {"name": "r²SCAN", "program": "dft", "known_error": "In our tests on 21 metals, its reflectance near 633 nm missed the measured one by 4 percentage points in the median, but by 19 to 28 in copper, TiN and AuAl₂, and in an earlier test by 38 in VN."}, "notes": ["The spectrum is that of independent particles, without local fields or spin–orbit coupling. The free electrons' damping isn't calculated, but taken as 0.1 eV. The transitions between bands are smeared by 0.1 eV, and their lifetimes, which would smooth peaks and dips, are left out.", "A reflectance is a flat surface's at normal incidence, and the colour is that of its mirror reflection in daylight. They and ε are means over polarisations. The film is free-standing and has that mean ε, and the sunlight is AM1.5G. The sphere is far smaller than the wavelength, and a value for a range is a mean over photon energy.", "r²SCAN puts the filled d bands of Au too high, so any transitions from them begin too low, in a true metal by some tenths of an eV. These are the figures of the magnetic order that is given, and can change much with that order. The plasma energy and colour can be far off if the moments are false.", "The lowest plasmon is taken as the first energy at which ε₁ rises through zero with an ε₂ under 2, or under 5 if that zero is sharp.", "The remaining notes are on the crystal's structure and ground state.", "r²SCAN puts the magnetic metals Cr, Fe and Co too low in energy beside many of their compounds, so one that has been made can seem unstable, most of all where that element is among its competing phases.", "r²SCAN can give a metal moments that are too large, or that the real one lacks, and can choose the wrong order."], "structure": {"cell": {"a": 2.992, "c": 15.954}, "sites": [["Fe", "2a", 0, 0, 0], ["Fe", "4e", 0, 0, 0.4164], ["Au", "4e", 0, 0, 0.1863]], "relaxed_in": "r²SCAN", "starting_structure": "a calculated one from the Alexandria database"}, "values": {"unscreened_plasma_energy_of_free_electrons_eV": 6.73, "least_unscreened_plasma_energy_over_polarisations_eV": 6.19, "polarisation_of_plasmon_and_onset": "across c", "lowest_plasmon_eV": null, "interband_onset_eV": null, "reflectance_percent": {"450 nm": 55, "550 nm": 57, "633 nm": 63, "650 nm": 65}, "permittivity_at_633_nm": {"ε1": -9.2, "ε2": 15}, "interband_ε2": {"0.5 eV": 38, "0.75 eV": 30, "1 eV": 28, "1.25 eV": 21, "1.5 eV": 22, "2 eV": 14, "3 eV": 12, "5 eV": 6.8}, "plasmonic_quality_−ε1/ε2_at_633_nm": 0.6, "colour_CIELAB": {"L*": 81, "a*": 3, "b*": 3, "C*": 4}, "sunlight_absorbed_by_an_opaque_piece_percent": 32, "daylight_through_a_10_nm_film_percent": 28, "width_of_hyperbolic_range_eV": 0.0, "absorption_of_a_small_sphere_in_water_um2_per_um3": {"400 to 700 nm": 18, "700 to 1350 nm": 4.4}, "mean_interband_ε2_from_800_to_2500_nm": 26}, "ground_state": {"method": "r²SCAN", "program": "dft", "energy_above_hull_meV_per_atom": 29, "magnetic_order": "ferromagnetic"}, "notes_on_the_results": {"notes": ["The free electrons' plasma energy is 6.73 eV (7.0 across c and 6.2 along c). The plasmon is given for light polarised across c, where the crystal conducts best. That polarisation's ε₁ first rises through zero at 9.25 eV, but with an ε₂ of 2.6 that is too damped to count as a plasmon. With such a loss a zero counts only if its width is under a fifth of its energy, and this one's width is 5.12 eV. That polarisation has no plasmon up to 24 eV.", "For light polarised across c, the ε₂ of the transitions between bands is already over 1 at 0.3 eV, the lowest energy that is looked at, so no onset is given.", "At 633 nm, depending on the polarisation, it reflects 60% across c and 69% along c, a contrast of 10 points by the unrounded values.", "The absorption of a small sphere of it in water has no strong, clear peak between 0.5 and 5 eV, but rises to 68 μm² per μm³ by 5 eV. The sphere's plasmon needs ε₁ near −3.5 and a small ε₂.", "The remaining notes are on the crystal's structure and ground state.", "The crystal's relaxation began in space group Immm with 5 atoms in the primitive cell, and ended within 0.03 Å of the higher symmetry of space group I4/mmm."]}, "run_times": {"this_property": ["r²SCAN single point with independent-particle optics (5 atoms, 1,280 k-points, 640-point k-mesh for the optics, 88 bands, k·p interpolation between the k-points, spin-polarised): 87 s on 4 vCPUs (AMD EPYC)."]}}